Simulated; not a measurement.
{"formula": "ZrNi3", "space_group": "R-3m", "property": "optical response and colour of a metal", "method": {"name": "r²SCAN", "program": "dft", "known_error": "In our tests on 21 metals, its reflectance near 633 nm missed the measured one by 4 percentage points in the median, but by 19 to 28 in copper, TiN and AuAl₂, and in an earlier test by 38 in VN."}, "notes": ["The spectrum is that of independent particles, without local fields or spin–orbit coupling. The free electrons' damping isn't calculated, but taken as 0.1 eV. The transitions between bands are smeared by 0.1 eV, and their lifetimes, which would smooth peaks and dips, are left out.", "A reflectance is a flat surface's at normal incidence, and the colour is that of its mirror reflection in daylight. They and ε are means over polarisations. The film is free-standing and has that mean ε, and the sunlight is AM1.5G. The sphere is far smaller than the wavelength, and a value for a range is a mean over photon energy.", "The lowest plasmon is taken as the first energy at which ε₁ rises through zero with an ε₂ under 2, or under 5 if that zero is sharp. The strongest peak of energy loss can lie far higher. Over 8 eV ε₁ often grazes zero, so the plasmon can be many eV wide, and another zero could have counted. Its energy hasn't been tested against measurement."], "structure": {"cell": {"a": 5.267, "c": 19.2}, "sites": [["Zr", "3a", 0, 0, 0], ["Zr", "6c", 0, 0, 0.2183], ["Ni", "9e", 0.5, 0, 0], ["Ni", "18h", 0.1541, 0.8459, 0.5568]], "relaxed_in": "r²SCAN", "starting_structure": "a calculated one from the Alexandria database"}, "values": {"unscreened_plasma_energy_of_free_electrons_eV": 2.38, "least_unscreened_plasma_energy_over_polarisations_eV": 2.23, "polarisation_of_plasmon_and_onset": "along c", "lowest_plasmon_eV": 9.81, "interband_onset_eV": null, "reflectance_percent": {"450 nm": 63, "550 nm": 62, "633 nm": 59, "650 nm": 60}, "permittivity_at_633_nm": {"ε1": 10, "ε2": 36}, "interband_ε2": {"0.5 eV": 11, "0.75 eV": 25, "1 eV": 28, "1.25 eV": 40, "1.5 eV": 41, "2 eV": 35, "3 eV": 21, "5 eV": 8.4}, "colour_CIELAB": {"L*": 83, "a*": -2, "b*": -2, "C*": 3}, "sunlight_absorbed_by_an_opaque_piece_percent": 40, "daylight_through_a_10_nm_film_percent": 10, "width_of_hyperbolic_range_eV": 0.0, "absorption_of_a_small_sphere_in_water_um2_per_um3": {"400 to 700 nm": 8.6, "700 to 1350 nm": 2.4}, "mean_interband_ε2_from_800_to_2500_nm": 30}, "ground_state": {"method": "r²SCAN", "program": "dft", "energy_above_hull_meV_per_atom": 0, "magnetic_order": "none"}, "notes_on_the_results": {"notes": ["The free electrons' plasma energy is 2.38 eV (2.2 across c and 2.7 along c). The plasmon is given for light polarised along c, where the crystal conducts best. That polarisation's ε₁ first rises through zero at 0.43 eV, but with an ε₂ of 27 that is too damped to count as a plasmon. The lowest zero that is sharp, or has little loss, is the plasmon at 9.81 eV.", "Up to 8 eV, the mean ε₂ of the transitions between bands has a local peak of 43 at 1.6 eV. For light polarised along c, the ε₂ of the transitions between bands is already over 1 at 0.3 eV, the lowest energy that is looked at, so no onset is given. A clear window, in which it stays under 1 just above the plasmon, is looked for only where the plasmon lies under 5 eV.", "The absorption of a small sphere of it in water has no strong, clear peak between 0.5 and 5 eV, but rises to 64 μm² per μm³ by 5 eV. The sphere's plasmon needs ε₁ near −3.5 and a small ε₂.", "From 2.38 eV to 2.51 eV, ε₁ is negative for one polarisation and positive for another, and that is the widest of several such stretches. But to count as hyperbolic it has to be larger in size than ε₂ in both, and no such range is 0.05 eV wide. Within that stretch it comes nearest at 2.44 eV, where ε is −4.8 + 43i across c and 0.40 + 26i along c."]}, "run_times": {"this_property": ["r²SCAN single point with independent-particle optics (12 atoms, 448 k-points, 209 bands, k·p interpolation between the k-points): 6.1 min on 4 vCPUs (Intel Xeon)."]}}